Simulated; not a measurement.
{"formula": "AgVP2S6", "space_group": "P2/c", "property": "dielectric response", "method": {"name": "r²SCAN+rVV10 finite displacements for the vibrations and the Born charges, by forces and Berry phases, and PBEsol+U (U = 2.4 eV on V) perturbation theory for the electronic permittivity, at 0 K, in its magnetic order", "program": "dft", "known_error": "In our tests on magnetic insulators, nearly all with a U, PBEsol's electronic permittivity on its own structures was typically 17% above the measured one (17 crystals, whose mean errors ran from 5 to 40%), and in CrN, where it stood in as it does here, both permittivities were about 35% above those of one measured film, but no tested crystal was made of layers or chains."}, "notes": ["The indices and the reflectance, at normal incidence, hold well below the gap and above the vibrations, and the polarisability is by Clausius and Mossotti's relation. A single permittivity is a mean over directions, and the single index and the reflectance follow from the mean electronic permittivity. The principal indices are listed lowest first, and the birefringence is their spread.", "Tensors have x along a and y in the plane of a and b, and a Born tensor is that of the atom at its site's listed position, with a row for each direction of the field. An element's sites are numbered in the structure's order.", "The listed frequencies are harmonic, at Γ and transverse, with each degenerate set given once. Stability away from Γ wasn't calculated.", "The remaining notes are on the crystal's structure and ground state.", "Without a U, the gap in r²SCAN+rVV10 of a compound with moments on an open d shell can be several times too narrow.", "r²SCAN+rVV10 can choose the wrong magnetic order, or give one to a crystal that really has none."], "caution": "Some of these results are doubtful; see the notes after them.", "values": {"static_permittivity": 13.7, "electronic_permittivity": 8.27, "ionic_permittivity": 5.39, "refractive_index": 2.88, "principal_refractive_indices": [2.288, 3.09, 3.165], "birefringence": 0.878, "reflectance_below_the_gap": 0.234, "electronic_polarisability_Å3_per_formula_unit": 34.6, "static_permittivity_tensor": [[6.53, 0, -3.13], [0, 15.0, 0], [-3.13, 0, 19.5]], "electronic_permittivity_tensor": [[5.39, 0, -0.81], [0, 10.0, 0], [-0.81, 0, 9.39]], "born_charges_e": [{"site": "Ag", "mean": 1.38, "tensor": [[0.86, 0, -0.23], [0, 1.93, 0], [-0.32, 0, 1.37]]}, {"site": "V", "mean": 2.29, "tensor": [[1.08, 0, 0.17], [0, 2.83, 0], [0.83, 0, 2.96]]}, {"site": "P", "mean": 2.39, "tensor": [[0.83, -0.55, -0.52], [-0.56, 3.08, -1.11], [-0.86, -0.17, 3.26]]}, {"site": "S1", "mean": -1.2, "tensor": [[-0.65, 0.19, 0.21], [0.4, -1.59, 0.21], [0.62, -0.25, -1.38]]}, {"site": "S2", "mean": -1.63, "tensor": [[-0.6, -0.04, 0.27], [0.04, -1.59, 0.84], [-0.09, 1.01, -2.7]]}, {"site": "S3", "mean": -1.39, "tensor": [[-0.55, 0.09, 0.07], [0.28, -2.28, 0.92], [0.07, 0.59, -1.35]]}], "infrared_active_frequencies_cm-1": [33, 44, 71, 112, 119, 132, 144, 152, 193, 197, 210, 213, 230, 231, 255, 261, 283, 305, 309, 326, 368, 421, 512, 518, 549, 621, 633], "permittivity_that_each_adds": [2.19, 0.02, 0.6, 0.07, 0.02, 0.1, 0.25, 0.44, 0.16, 0.0, 0.07, 0.17, 0.03, 0.06, 0.0, 0.05, 0.17, 0.08, 0.3, 0.04, 0.02, 0.01, 0.05, 0.22, 0.0, 0.08, 0.2], "other_optical_frequencies_cm-1": [20, 34, 49, 72, 95, 107, 124, 146, 154, 156, 163, 163, 178, 202, 204, 216, 224, 253, 276, 284, 294, 295, 308, 374, 426, 508, 525, 545, 618, 653], "highest_polar_longitudinal_frequency_cm-1": 653}, "structure": {"cell": {"a": 6.768, "b": 10.647, "c": 5.929, "beta": 106.64}, "sites": [["Ag", "2e", 0, 0.0642, 0.25], ["V", "2e", 0, 0.4183, 0.25], ["P", "4g", 0.1705, 0.2529, 0.8004], ["S", "4g", 0.2284, 0.421, 0.9911], ["S", "4g", 0.2402, 0.2694, 0.4883], ["S", "4g", 0.2826, 0.1023, 0.9852]], "relaxed_in": "r²SCAN+rVV10", "starting_structure": "a measured one from the Crystallography Open Database"}, "ground_state": {"method": "r²SCAN+rVV10", "program": "dft", "energy_above_hull_meV_per_atom": 0, "magnetic_order": "antiferromagnetic"}, "notes_on_the_results": {"notes": ["Perturbation theory here doesn't take r²SCAN with spin, so the electronic permittivity is PBEsol+U's, on the same structure. HSE06 gave no electronic permittivity. The response to a field didn't converge with the k-points of our usual mesh, and no finer one was run. So PBEsol stood in for HSE06, with a U of 2.4 eV on V. In our tests PBEsol+U's value was 8 to 34% above HSE06's in seven magnets, and 81% in one with a narrow gap, so it doesn't compare well with another crystal's in HSE06.", "Light that passes straight through the layers has indices of 3.078 and 3.165, which differ by 0.088.", "For a field straight across the layers the static permittivity is 5.87. Of the 5.39 that the ions add to the mean permittivity, 2.19 comes from the vibration at 33 cm⁻¹ (kinetic energy 73% Ag and 16% S), 0.60 from that at 71 cm⁻¹ (70% Ag and 18% S) and 0.44 from that at 152 cm⁻¹ (92% S). The polar vibrations' mean frequency, weighted by what each adds and taken over inverse squares, is 50 cm⁻¹.", "The lowest optical vibration's kinetic energy is 66% Ag and 26% S, and the highest one's 61% P and 39% S.", "The lowest vibration at Γ, at 20 cm⁻¹, is too near zero to tell whether the crystal would distort.", "With so narrow a gap the electronic permittivity can be far off.", "Whether it has a gap depends on its magnetic state, since it is a metal in at least one other that was tried.", "The structure's symmetry forbids piezoelectricity.", "For comparison, the crystal was relaxed again and calculated wholly in PBEsol, with a U of 2.4 eV on V, without dispersion forces. Its volume there is 1.3% larger. That gives a mean electronic permittivity of 8.23 and a static one of 14.3, with the lowest vibration at 9i cm⁻¹. That relaxation, and any run in PBEsol with phonons or Berry phases, count in this record's times, but not in its values.", "The remaining notes are on the crystal's structure and ground state.", "Against the structure on which the magnetic orders were first compared, the lowest one's relaxation strains the crystal by up to 1.6% and shifts atoms by up to 0.13 Å."]}, "run_times": {"this_property": ["r²SCAN+rVV10 finite-difference Γ-point phonons with their ground state (20 atoms, 100 k-points, spin-polarised): 1.7 h on 16 vCPUs (AMD EPYC).", "r²SCAN+rVV10 single point with Berry-phase polarisation, 31 runs (20 atoms, 168 k-points, spin-polarised): 3.8 to 7.2 min each on 16 vCPUs (AMD EPYC), summing to 2.7 h.", "HSE06 single point (20 atoms, 24 k-points, spin-polarised): 2.1 min on 16 vCPUs (AMD EPYC).", "HSE06 DFPT permittivity and Born charges with their ground state (20 atoms, 24 k-points, spin-polarised): 54 min on 32 vCPUs (AMD EPYC).", "PBEsol+U single point, 6 runs (20 atoms, spin-polarised): from 13 s (12 k-points, light settings) to 31 s (24 k-points) on 4 vCPUs (AMD EPYC), summing to 2.0 min.", "PBEsol+U single point, 2 runs (20 atoms, spin-polarised): 23 s (100 k-points) and 32 s (96 k-points) on 16 vCPUs (AMD EPYC).", "PBEsol+U search for the lowest filling of the orbitals, 3 runs (20 atoms, 8 k-points, spin-polarised, light settings): 15 to 40 s each on 4 vCPUs (AMD EPYC), summing to 75 s.", "PBEsol+U single point with band energies, 6 runs (20 atoms, spin-polarised): from 29 s (108 k-points, bands at 20 k-points) to 60 s (108 k-points, bands at 114 k-points) on 16 vCPUs (AMD EPYC), summing to 4.1 min.", "PBEsol+U DFPT permittivity and Born charges with their ground state (20 atoms, 100 k-points, 600-point k-mesh for the field's response in a reduced basis, spin-polarised): 8.4 min on 32 vCPUs (AMD EPYC).", "PBEsol+U relaxation, 2 runs (20 atoms, spin-polarised): 37 s (108 k-points, 2 steps) and 56 s (48 k-points, 9 steps) on 16 vCPUs (AMD EPYC).", "PBEsol+U DFPT Γ-point phonons, permittivity and Born charges with their ground state (20 atoms, 108 k-points, 240-point k-mesh for the field's response in a reduced basis, spin-polarised): 55 min on 32 vCPUs (AMD EPYC).", "PBEsol+U DFPT Γ-point phonons with their ground state (20 atoms, 400 k-points, spin-polarised): 4.3 h on 32 vCPUs (AMD EPYC).", "Together these used 273 vCPU-hours."]}}